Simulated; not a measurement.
{"conductor": "Nb (bcc)", "space_group": "Im-3m (229)", "shape": "a free-standing (110) film", "atoms_in_the_bare_cut's_repeat": "Nb3", "cover_on_the_upper_face": "O", "nominal_thickness_nm_at_r²SCAN's_lattice": 0.7, "series": ["The (110) films of Nb (bcc), with O on the upper face", "Covers on the 0.70 nm (110) film of Nb (bcc)"], "about": "The ballistic conductance counts the channels that are open along the current, with the atoms at rest. It's the most that this perfect periodic structure could pass, with ideal contacts, and isn't a resistivity: a real line conducts far less once it's longer than a mean free path, and roughness can scatter its surface's states most.", "method": "Plane-wave PAW DFT in VASP, in r²SCAN, PBEsol and RPBE, at 450 eV, with the datasets O and Nb_pv, about 13 Å of vacuum and no dipole correction. The structure is r²SCAN's, and in PBEsol and RPBE it's scaled evenly to that method's own bulk volume, without being relaxed again. The self-consistent run, which gives the work function, has a Gaussian smearing of 0.06 eV, and k-points that span 60 Å or more. In its fixed potential we took the bands and their slopes at 1260 k-points in r²SCAN, on a mesh that is 3 times as fine near the Fermi level. Our own script then continued each level linearly across its cell of that mesh, found the chemical potential at 300 K, and averaged the number of open channels over the electrons' energies. The bulk's values are calculated likewise, along the same direction. The nominal thickness is that of a layer that holds the conductor's atoms at the bulk's mean volume for an atom. The adsorption energy is over the bare film and half of a molecule of O2, at 0 K and with no zero-point energy, so a negative one binds. 1 fΩ m² is 10⁻¹⁵ Ω m², and one quantum is 77.5 µS.", "structure_found_by": "It's a flat cut through the crystal. It keeps r²SCAN's bulk lattice along its plane, in the shortest repeat. PBEsol relaxed all its atoms, both as cut and from a shaken start with no symmetry. The shaken one ended no lower, to within 4 meV, so r²SCAN then relaxed the other. Longer repeats and other packings weren't searched, so it needn't be the lowest form, and a real film might reconstruct or break up. One O atom in each 2 of those repeats was then set on the upper face at 6 places in turn, and the whole film was shaken and relaxed in PBEsol. Those ended up to 0.00 eV apart, and r²SCAN relaxed the lowest, in any symmetry that it nearly had and that cost it no energy. Other coverages, other orders and starts beneath the face weren't tried. The cover has one atom in every 2 repeats of the bare film, or 6.4 per nm². It's perfectly ordered, so it changes the bands but scatters nothing. Its atoms lie 3.3 Å apart, in rows that are 4.7 Å apart and run at 55° to [1-1-1] and 0° to [001]. r²SCAN's relaxation has 0.1 eV of smearing, and k-points that span 40 Å or more. With those it also tried a start with parallel moments and one with mixed signs. No moment of 0.1 μB stayed that lowers the cell by 3 meV, so the final runs start with no spin.", "tests": "Our sums gave free electrons' exact conductance within 1% in one, two and three dimensions, but they can miscount at a node or a small gap, usually upwards, unless the mesh there is very fine. Several metals' bulk conductances are within about 1% of those that a second code, our DFT code, gave by another method, and CoSi's and CuAl2's within 3%. A finer mesh moved most tested bulks' by at most about 1%. In seven films, of Cu, Ru, Mo, NiAl, MoP, CoSi and NbAs, a cutoff of 600 eV, 5 Å more vacuum, denser k-points or a finer mesh for the bands moved r²SCAN's conductance by at most 1.1%, its excess energy by 0.4% and its work function by 0.03 eV (0.7%). ", "lab_check": "The conductance hasn't been checked against measurements. The work functions missed our check, on 24 clean faces of ten elements, in films of 1.5 nm or more, against Derry, Kern and Worth's recommended values (as arXiv:1902.07811 quotes them). On average r²SCAN's were 0.28 eV (5.9%) off, PBEsol's 0.20 eV (4.2%) and RPBE's 0.41 eV (8.7%), mostly too low, where our mark was 5%. Their changes between faces were 38 to 43% off, against a mark of 35%, though about 89% had the right sign.", "results": {"r²SCAN": {"ballistic_conductance_along": {"[1-1-1]": {"in_quanta_of_2e2_over_h_per_nm_of_width": 8.49, "per_area_of_the_cross_section_per_fOhm_m2": 0.934, "the_bulk's_per_fOhm_m2": 1.85, "over_the_bulk's": 0.505, "over_the_bare_film's": 0.669, "quanta_with_the_chemical_potential_shifted_by_eV": {"-0.2": 8.25, "-0.1": 8.49, "+0.1": 7.98, "+0.2": 8.18}, "conductivity_over_the_bulk's_if_all_states_had_one_lifetime": 0.279}, "[001]": {"in_quanta_of_2e2_over_h_per_nm_of_width": 11.5, "per_area_of_the_cross_section_per_fOhm_m2": 1.27, "the_bulk's_per_fOhm_m2": 1.91, "over_the_bulk's": 0.664, "over_the_bare_film's": 0.747, "quanta_with_the_chemical_potential_shifted_by_eV": {"-0.2": 10.9, "-0.1": 11.6, "+0.1": 10.6, "+0.2": 10.5}, "conductivity_over_the_bulk's_if_all_states_had_one_lifetime": 0.471}}, "density_of_states_at_the_chemical_potential_per_eV_and_atom_of_the_conductor": 1.37, "the_bulk's_density_of_states": 1.43, "mean_of_the_two_faces'_work_functions_eV": 4.71, "adsorption_energy_eV_per_atom": -4.71}, "PBEsol": {"lengths_scaled_by": 0.9894, "ballistic_conductance_along": {"[1-1-1]": {"in_quanta_of_2e2_over_h_per_nm_of_width": 8.96, "per_area_of_the_cross_section_per_fOhm_m2": 0.996, "the_bulk's_per_fOhm_m2": 1.92, "over_the_bulk's": 0.519, "over_the_bare_film's": 0.653, "quanta_with_the_chemical_potential_shifted_by_eV": {"-0.2": 8.24, "-0.1": 8.78, "+0.1": 8.48, "+0.2": 8.24}, "conductivity_over_the_bulk's_if_all_states_had_one_lifetime": 0.281}, "[001]": {"in_quanta_of_2e2_over_h_per_nm_of_width": 11.8, "per_area_of_the_cross_section_per_fOhm_m2": 1.31, "the_bulk's_per_fOhm_m2": 1.98, "over_the_bulk's": 0.665, "over_the_bare_film's": 0.721, "quanta_with_the_chemical_potential_shifted_by_eV": {"-0.2": 10.8, "-0.1": 11.8, "+0.1": 11.1, "+0.2": 10.3}, "conductivity_over_the_bulk's_if_all_states_had_one_lifetime": 0.468}}, "density_of_states_at_the_chemical_potential_per_eV_and_atom_of_the_conductor": 1.37, "the_bulk's_density_of_states": 1.44, "mean_of_the_two_faces'_work_functions_eV": 4.73, "adsorption_energy_eV_per_atom": -4.59}, "RPBE": {"lengths_scaled_by": 1.0061, "ballistic_conductance_along": {"[1-1-1]": {"in_quanta_of_2e2_over_h_per_nm_of_width": 8.48, "per_area_of_the_cross_section_per_fOhm_m2": 0.927, "the_bulk's_per_fOhm_m2": 1.84, "over_the_bulk's": 0.505, "over_the_bare_film's": 0.651, "quanta_with_the_chemical_potential_shifted_by_eV": {"-0.2": 8.31, "-0.1": 8.51, "+0.1": 7.96, "+0.2": 8.09}, "conductivity_over_the_bulk's_if_all_states_had_one_lifetime": 0.272}, "[001]": {"in_quanta_of_2e2_over_h_per_nm_of_width": 11.3, "per_area_of_the_cross_section_per_fOhm_m2": 1.23, "the_bulk's_per_fOhm_m2": 1.89, "over_the_bulk's": 0.651, "over_the_bare_film's": 0.716, "quanta_with_the_chemical_potential_shifted_by_eV": {"-0.2": 11.0, "-0.1": 11.4, "+0.1": 10.5, "+0.2": 10.3}, "conductivity_over_the_bulk's_if_all_states_had_one_lifetime": 0.454}}, "density_of_states_at_the_chemical_potential_per_eV_and_atom_of_the_conductor": 1.5, "the_bulk's_density_of_states": 1.55, "mean_of_the_two_faces'_work_functions_eV": 4.51, "adsorption_energy_eV_per_atom": -4.19}}, "agreement_on_the_conductance_per_area": {"[1-1-1]": {"range_across_methods_as_percent_of_their_mean": 7, "it_is": "below the bulk's in every method"}, "[001]": {"range_across_methods_as_percent_of_their_mean": 6, "it_is": "below the bulk's in every method"}}, "inside_the_film": {"about": "In r²SCAN. The shares of the conductance along [1-1-1] weigh each state by its projections on the atoms' spheres, which favour d orbitals.", "layers": 3, "spacings_of_the_top_layers_in_the_bulk_and_here_A": [[2.348, 2.356], [2.347, 2.248]], "the_cover": {"atoms_per_nm2": 6.4, "height_over_the_conductor's_highest_atom_A": 1.11, "bonds_within_1.25_times_its_shortest_A": {"Nb": [2.09, 2.09, 2.11]}, "percent_of_the_conductance": 2.0}, "percent_of_the_conductance_by_layer_from_the_top": [["Nb2", 33.2], ["Nb2", 25.3], ["Nb2", 39.4]]}, "structure_in_r²SCAN": {"repeat_A": [[1.9167, 2.7107, 0.0], [-3.8334, 2.7106, 0.0]], "currents'_directions": {"[1-1-1]": [1.0, 0.0, 0.0], "[001]": [0.577, 0.816, 0.0]}, "atoms_A": [["Nb", 0.047, -0.046, 7.526], ["Nb", 1.007, 1.308, 9.786], ["Nb", 0.014, -0.023, 12.251], ["Nb", -0.914, 2.666, 7.565], ["Nb", 0.038, 4.027, 9.802], ["Nb", -0.871, 2.636, 12.048], ["O", 0.476, 1.684, 13.357]]}, "run_times": ["r²SCAN relaxation of a bulk crystal, in VASP, 2 runs (1 atoms): 17 to 34 s each on 16 vCPUs (AMD EPYC).", "r²SCAN bands of a bulk crystal, in VASP (1 atoms): 292 s on 16 vCPUs (Intel Xeon).", "PBEsol relaxation of a bulk crystal, in VASP, 2 runs (1 atoms): 4 to 11 s each on 16 vCPUs (AMD EPYC).", "PBEsol bands of a bulk crystal, in VASP (1 atoms): 96 s on 16 vCPUs (AMD EPYC).", "RPBE relaxation of a bulk crystal, in VASP, 2 runs (1 atoms): 6 to 15 s each on 16 vCPUs (AMD EPYC, Intel Xeon).", "RPBE bands of a bulk crystal, in VASP (1 atoms): 129 s on 16 vCPUs (AMD EPYC).", "PBEsol relaxation of a film, in VASP, 9 runs (3 to 7 atoms): 42 to 1,699 s each on 16 vCPUs (AMD EPYC, Intel Xeon).", "r²SCAN relaxation of a film, in VASP, 2 runs (3 to 7 atoms): 122 to 727 s each on 16 vCPUs (Intel Xeon).", "r²SCAN single point of a film, in VASP, 5 runs (3 to 7 atoms): 122 to 752 s each on 16 vCPUs (AMD EPYC, Intel Xeon).", "r²SCAN bands of a film, in VASP, 2 runs (3 to 7 atoms): 1,174 to 4,495 s each on 16 vCPUs (AMD EPYC, Intel Xeon).", "r²SCAN single point of a bulk crystal, in VASP (1 atoms): 78 s on 16 vCPUs (AMD EPYC).", "PBEsol bands of a film, in VASP, 2 runs (3 to 7 atoms): 581 to 2,166 s each on 16 vCPUs (Intel Xeon).", "PBEsol single point of a bulk crystal, in VASP (1 atoms): 40 s on 16 vCPUs (Intel Xeon).", "RPBE bands of a film, in VASP, 2 runs (3 to 7 atoms): 940 to 2,334 s each on 16 vCPUs (Intel Xeon).", "RPBE single point of a bulk crystal, in VASP (1 atoms): 26 s on 16 vCPUs (AMD EPYC).", "PBEsol relaxation of a film, in VASP, which ended unfinished (7 atoms): 1,327 s on 16 vCPUs (Intel Xeon).", "r²SCAN relaxation of a molecule, in VASP, 2 runs (2 atoms): 24 to 63 s each on 16 vCPUs (AMD EPYC).", "r²SCAN single point of a molecule, in VASP (2 atoms): 34 s on 16 vCPUs (AMD EPYC).", "PBEsol single point of a film, in VASP (3 atoms): 43 s on 16 vCPUs (Intel Xeon).", "PBEsol relaxation of a molecule, in VASP, 2 runs (2 atoms): 14 to 30 s each on 16 vCPUs (AMD EPYC).", "PBEsol single point of a molecule, in VASP (2 atoms): 14 s on 16 vCPUs (AMD EPYC).", "RPBE single point of a film, in VASP (3 atoms): 50 s on 16 vCPUs (Intel Xeon).", "RPBE relaxation of a molecule, in VASP, 2 runs (2 atoms): 17 to 28 s each on 16 vCPUs (AMD EPYC).", "RPBE single point of a molecule, in VASP (2 atoms): 13 s on 16 vCPUs (AMD EPYC)."]}